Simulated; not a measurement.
{"formula": "RhGeSe4", "space_group": "C2/m", "property": "plasma frequency and Fermi velocity", "method": {"name": "r²SCAN+rVV10", "program": "The DFT code and BoltzTraP2 26.3.1", "known_error": "In our tests on 28 metals, its plasma frequencies missed the measured ones by 13% in the median and were mostly too high, most of all in the magnets Fe and FeSn, at 1.7 and 2.6 times the measured."}, "notes": ["BoltzTraP2 interpolated the bands from 1411 irreducible k-points. The sums over the Fermi surface are at 300 K, without spin–orbit coupling. The plasma frequency is Drude's, unscreened. All electrons are taken to have one mean free path λ, which isn't calculated. Correlations that make electrons heavier are left out."], "values": {"plasma_frequency_eV": 3.0, "rms_fermi_velocity_1e5_m_per_s": 3.99, "resistivity_times_mean_free_path_1e-16_ohm_m2": 23.9, "lowest_plasma_frequency_eV": 1.87, "highest_plasma_frequency_eV": 3.59, "resistivity_times_mean_free_path_along_best_axis_1e-16_ohm_m2": 16.5, "resistivity_times_mean_free_path_along_worst_axis_1e-16_ohm_m2": 52.8}, "structure": {"cell": {"a": 12.133, "b": 3.695, "c": 6.366, "beta": 120.25}, "sites": [["Rh", "2a", 0, 0, 0], ["Ge", "2d", 0, 0.5, 0.5], ["Se", "4i", 0.1321, 0, 0.447], ["Se", "4i", 0.3749, 0, 0.041]], "relaxed_in": "r²SCAN+rVV10", "starting_structure": "a calculated one from the Alexandria database"}, "ground_state": {"method": "r²SCAN+rVV10", "program": "dft", "energy_above_hull_meV_per_atom": 42, "magnetic_order": "none"}, "notes_on_the_results": {"notes": ["The plasma frequency is 3.59 eV along b, 3.27 along a and 1.87 normal to the ab plane, with a root mean square of 3.00. On their own k-mesh, these sums have 0.45 states per eV and atom at the Fermi level.", "The resistivity times λ is 16.5 × 10⁻¹⁶ Ω m² along b, 21.8 along a and 52.8 normal to the ab plane, with a harmonic mean of 23.9."]}, "run_times": {"this_property": ["r²SCAN+rVV10 single point with band energies, 5 runs (6 atoms, 384 k-points): from 9 s (bands at 176 k-points) to 19 s (bands at 1,411 k-points) on 16 vCPUs (AMD EPYC), summing to 67 s.", "BoltzTraP2, band interpolation and Boltzmann transport, 3 runs (6 atoms, 3 bands): from 4 s (176 irreducible k-points) to 12 s (1,411 irreducible k-points) on 4 vCPUs (AMD EPYC), summing to 21 s.", "Together these used 19 vCPU-minutes."]}}